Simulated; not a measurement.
{"formula": "Ti6ZnBi", "space_group": "Pm-3", "property": "Bader charges", "method": {"name": "r²SCAN, with Bader's analysis of the density", "program": "our DFT code", "known_error": "In our tests on over 100 crystals, our DFT code's and VASP's mean charges of an element differed by 0.01 e in the median, and by about 0.3 e at most, in perchlorates, where our DFT code's match a calculation with all the electrons."}, "notes": ["A Bader charge is not an oxidation state: in a salt it's usually smaller, and in an alloy it also counts how the atoms share the space.", "Our own script averages the atoms' charges, and gives any maximum of the density on a bond between two like atoms of a non-metal or metalloid to those atoms.", "Electrons between the atoms, as in an electride, count as an atom's unless the density has a maximum there.", "The values leave out spin–orbit coupling.", "The remaining notes are on the crystal's structure and ground state.", "r²SCAN can give a metal moments that are too large, or that the real one lacks, and can choose the wrong order."], "caution": "The crystal's structure or ground state is in some doubt; see the notes after the results.", "structure": {"cell": {"a": 5.194}, "sites": [["Ti", "6f", 0.2401, 0, 0.5], ["Zn", "1a", 0, 0, 0], ["Bi", "1b", 0.5, 0.5, 0.5]], "relaxed_in": "r²SCAN", "starting_structure": "a calculated one from the Open Quantum Materials Database"}, "values": {"mean_charges_e": {"Ti": 0.53, "Zn": -1.55, "Bi": -1.65}, "mean_basin_volumes_Å3": {"Ti": 14.8, "Zn": 22.4, "Bi": 28.9}}, "ground_state": {"method": "r²SCAN", "program": "our DFT code", "energy_above_hull_meV_per_atom": 41, "magnetic_order": "antiferromagnetic", "kind_of_order_is_decided_in_this_method": false}, "notes_on_the_results": {"notes": ["The remaining notes are on the crystal's structure and ground state.", "The magnetic order is undecided, since the lowest states are too close to rank with confidence.", "In its magnetic order, a distortion strains the crystal by up to 0.2% and shifts atoms by up to 0.03 Å, which is averaged out in the structure that is given."]}, "run_times": {"this_property": ["Our DFT code, r²SCAN single point with Bader charges (16 atoms, 7×7×7 k-mesh, spin-polarised): 31 s on 16 vCPUs (AMD EPYC)."]}}